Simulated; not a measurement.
{"formula": "Zr6C3ON2", "space_group": "C2/m", "property": "optical response and colour of a metal", "method": {"name": "r²SCAN", "program": "dft", "known_error": "In our tests on 21 metals, its reflectance near 633 nm missed the measured one by 4 percentage points in the median, but by 19 to 28 in copper, TiN and AuAl₂, and in an earlier test by 38 in VN."}, "notes": ["The spectrum is that of independent particles, without local fields or spin–orbit coupling. The free electrons' damping isn't calculated, but taken as 0.1 eV. The transitions between bands are smeared by 0.1 eV, and their lifetimes, which would smooth peaks and dips, are left out.", "A reflectance is a flat surface's at normal incidence, and the colour is that of its mirror reflection in daylight. They and ε are means over polarisations. The film is free-standing and has that mean ε, and the sunlight is AM1.5G. The sphere is far smaller than the wavelength, and a value for a range is a mean over photon energy. The dip is the lowest clear local minimum from 390 to 750 nm, and its place is only rough.", "The lowest plasmon is taken as the first energy at which ε₁ rises through zero with an ε₂ under 2, or under 5 if that zero is sharp. The strongest peak of energy loss can lie far higher. Over 8 eV ε₁ often grazes zero, so the plasmon can be many eV wide, and another zero could have counted. Its energy hasn't been tested against measurement."], "values": {"unscreened_plasma_energy_of_free_electrons_eV": 4.97, "least_unscreened_plasma_energy_over_polarisations_eV": 4.21, "polarisation_of_plasmon_and_onset": "in the direction in which the crystal conducts best", "lowest_plasmon_eV": 16.29, "interband_onset_eV": null, "reflectance_percent": {"450 nm": 19, "550 nm": 42, "633 nm": 66, "650 nm": 68}, "permittivity_at_633_nm": {"ε1": -6.2, "ε2": 5.3}, "dip_in_reflectance": {"wavelength_nm": 460, "reflectance_percent": 19}, "interband_ε2": {"0.5 eV": 59, "0.75 eV": 44, "1 eV": 20, "1.25 eV": 11, "1.5 eV": 9.2, "2 eV": 4.6, "3 eV": 4.5, "5 eV": 7.5}, "plasmonic_quality_−ε1/ε2_at_633_nm": 1.2, "colour_CIELAB": {"L*": 72, "a*": 14, "b*": 35, "C*": 38}, "sunlight_absorbed_by_an_opaque_piece_percent": 38, "daylight_through_a_10_nm_film_percent": 65, "width_of_hyperbolic_range_eV": 0.0, "absorption_of_a_small_sphere_in_water_um2_per_um3": {"400 to 700 nm": 32, "700 to 1350 nm": 5.4}, "mean_interband_ε2_from_800_to_2500_nm": 27}, "structure": {"cell": {"a": 14.354, "b": 3.283, "c": 6.595, "beta": 103.51}, "sites": [["Zr", "4i", 0.1672, 0, 0.0842], ["Zr", "4i", 0.1709, 0, 0.5837], ["Zr", "4i", 0.4987, 0, 0.7629], ["C", "2a", 0, 0, 0], ["C", "4i", 0.3338, 0, 0.6654], ["O", "2c", 0, 0, 0.5], ["N", "4i", 0.3351, 0, 0.1708]], "relaxed_in": "r²SCAN", "starting_structure": "a calculated one from the Alexandria database"}, "ground_state": {"method": "r²SCAN", "program": "dft", "energy_above_hull_meV_per_atom": 9, "magnetic_order": "none"}, "notes_on_the_results": {"notes": ["The free electrons' plasma energy is 4.97 eV (5.9 along b, 4.7 at 34° from c and 4.2 at 21° from a). The plasmon is given for light polarised in the direction in which the crystal conducts best. That polarisation's ε₁ first rises through zero at 2.42 eV, but with an ε₂ of 3.0 that is too damped to count as a plasmon. With such a loss a zero counts only if its width is under a fifth of its energy, and this one's width is 0.71 eV. The lowest zero that is sharp, or has little loss, is the plasmon at 16.29 eV.", "Up to 8 eV, the mean ε₂ of the transitions between bands has a local peak of 9.1 at 7.1 eV. For light polarised in the direction in which the crystal conducts best, the ε₂ of the transitions between bands is already over 1 at 0.3 eV, the lowest energy that is looked at, so no onset is given. A clear window, in which it stays under 1 just above the plasmon, is looked for only where the plasmon lies under 5 eV.", "At 633 nm, by axis, ε is −6.9 + 4.7i at 32° from a, −5.8 + 8.0i at 18° from c and −5.8 + 3.1i along b. Depending on the polarisation, the reflectance runs from 58 to 71%, a contrast of 13 points.", "Between 0.5 and 5 eV, a small sphere of it in water absorbs with its most prominent peak at 2.16 eV, where its cross-section for each volume is 61 μm² per μm³ and ε is −2.8 + 2.7i for the polarisation that absorbs most. The sphere's plasmon needs ε₁ near −3.5 and a small ε₂.", "From 7.22 eV to 8 eV, the highest that is looked at, ε₁ is negative for one polarisation and positive for another, and that is the widest of several such stretches. But to count as hyperbolic it has to be larger in size than ε₂ in both, and no such range is 0.05 eV wide. Within that stretch it comes nearest at 7.51 eV, where ε is −1.2 + 8.3i at 45° from a and 1.1 + 7.8i at 31° from c."]}, "run_times": {"this_property": ["r²SCAN single point with independent-particle optics (12 atoms, 450 k-points, 130 bands, k·p interpolation between the k-points): 42 s on 16 vCPUs (AMD EPYC)."]}}